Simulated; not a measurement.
{"formula": "Lu5Si3", "space_group": "P6_3/mcm", "property": "relaxed structure and ground state", "method": {"name": "vdW-DF-cx", "program": "VASP 6.6.1", "in_general": "The crystal is relaxed with density functional theory in VASP, a plane-wave PAW code, using vdW-DF-cx, a nonlocal van der Waals functional, with spin. DFT starts from a learned potential's guess (PET-MAD or PET-OMat) where that lies near the starting structure, and from the starting structure too where the guess goes far. A few collinear magnetic orders are tried wherever a moment survives, and the relaxation keeps the starting symmetry unless such an order lowers it. All this is at 0 K, for perfectly ordered crystals, without zero-point energy, spin–orbit coupling or a Hubbard U. VASP gives the energies, forces and stresses, and our own optimiser moves the atoms and the cell, with the stress corrected for the finite cutoff."}, "values": {"volume_Å3_per_atom": 21.79, "density_g_per_cm3": 9.14, "formation_energy_eV_per_atom": -0.741, "band_gap_eV": 0.0, "magnetic_order": "none"}, "structure": {"cell": {"a": 8.149, "c": 6.062}, "sites": [["Lu", "4d", "1/3", "2/3", 0], ["Lu", "6g", 0.2413, 0, 0.25], ["Si", "6g", 0.6048, 0, 0.25]], "relaxed_in": "vdW-DF-cx", "starting_structure": "a measured one from the Crystallography Open Database", "before_relaxation": {"space_group": "P6_3/mcm", "cell": {"a": 8.2, "c": 6.142}, "sites": [["Lu", "4d", "1/3", "2/3", 0], ["Lu", "6g", 0.2412, 0, 0.25], ["Si", "6g", 0.6045, 0, 0.25]]}}, "measured": ["Measured at an unlisted temperature: a = 8.200 Å and c = 6.142 Å (Zeitschrift für Naturforschung B 59, 969, 2004; COD 7222809). The relaxed volume is 2.5% smaller. In the measured cell, the relaxed fractional coordinates put every atom within 0.01 Å of its measured place."], "notes_on_the_results": {"notes": ["Relaxed Lu₅Si₃: space group P6_3/mcm, 16 atoms in the primitive cell, 21.79 Å³ per atom, 9.14 g/cm³", "Neighbours: Lu1 has 6 Si at 2.93 Å and 8 Lu (2 at 3.03 and 6 at 3.50 Å). Lu2 has 5 Si (2 at 2.81, 1 at 2.96 and 2 at 3.28 Å) and 10 Lu (2 at 3.41, 4 at 3.50 and 4 at 3.61 Å). Si has 9 Lu at 2.81 to 3.28 Å. The shortest Si–Si distance is 3.48 Å.", "Formation energy: −0.741 eV per atom, from hcp Lu (space group P6_3/mmc) and Si (space group Fd-3m).", "Magnetism: no moments. No lower state came from starting with parallel spins.", "Band gap (vdW-DF-cx): none, so it is a metal. The density of states at the Fermi level, averaged over about 0.1 eV, is 0.51 per eV per atom."]}, "run_times": {"this_calculation": ["The learned potential PET-MAD, first guess at the structure, which DFT may not use (16 atoms): 11 s on 4 vCPUs (AMD EPYC).", "VASP, vdW-DF-cx single point, 4 runs (16 atoms): from 74 s (96 k-points, light settings) to 2.5 min (175 k-points) on 32 vCPUs, summing to 8.3 min.", "The learned potential PET-OMat, finite-difference Hessian to precondition DFT's relaxation (16 atoms): 13 s on 4 vCPUs (AMD EPYC).", "VASP, vdW-DF-cx relaxation (16 atoms, 80 k-points, 5 steps): 6.3 min on 32 vCPUs (AMD EPYC).", "VASP, vdW-DF-cx single point with band energies (16 atoms, 175 k-points, bands at 64 k-points): 5.0 min on 32 vCPUs (Intel Xeon).", "Together these used 10 vCPU-hours."]}}